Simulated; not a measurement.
{"formula": "Ba3Au4Al4", "space_group": "I-43m", "property": "electric field gradients and quadrupole couplings", "method": {"name": "r²SCAN", "program": "dft", "known_error": "These runs use's own PAW data, which differ from the ground state's."}, "notes": ["The gradients are for atoms at rest. Vzz is the tensor's principal value of largest size. A coupling is the size of eQVzz/h, for the isotope's tabulated quadrupole moment Q (Stone, IAEA, INDC(NDS)-0833, 2021).", "Spin–orbit coupling is left out, which can move the gradients at and beside Au. In our tests it moved some heavy elements' by next to nothing, and Bi's in Bi₂Se₃ by over half."], "caution": "Some of these results are doubtful; see the notes after them.", "structure": {"cell": {"a": 8.208}, "sites": [["Ba", "6b", 0, 0.5, 0.5], ["Au", "8c", 0.1876, 0.1876, 0.1876], ["Al", "8c", 0.3698, 0.3698, 0.3698]], "relaxed_in": "r²SCAN", "starting_structure": "a calculated one from the Alexandria database"}, "values": {"sites": {"Ba": {"Vzz_1e21_V_per_m2": -13.2, "asymmetry": 0.0, "isotope": "137Ba", "quadrupole_coupling_size_MHz": 75.1, "highest_NQR_line_MHz": 37.6}, "Au": {"Vzz_1e21_V_per_m2": -23.2, "asymmetry": 0.0, "Vzz_axis": "along ⟨111⟩ (towards a neighbouring Al)", "isotope": "197Au", "quadrupole_coupling_size_MHz": 307, "highest_NQR_line_MHz": 154}, "Al": {"Vzz_1e21_V_per_m2": -0.58, "asymmetry": 0.0, "isotope": "27Al", "quadrupole_coupling_size_MHz": 2.04, "highest_NQR_line_MHz": 0.612}}}, "ground_state": {"method": "r²SCAN", "program": "dft", "energy_above_hull_meV_per_atom": 58, "magnetic_order": "none"}, "notes_on_the_results": {"notes": ["Among the atoms of Au, Vzz lies along 4 different directions.", "By Löwdin's projections in the DFT code, Au's d orbitals hold 9.59 electrons, and dxy + dx²−y² − (dxz + dyz)/2 − dz² is +0.08, with z along the axis of Vzz. These counts move charge from anions to cations, so they compare only between sites with like neighbours, and to about 0.03 electron. A positive imbalance makes Vzz more positive, but uneven p orbitals, which aren't counted, often outweigh it.", "The gradient at Au is less sure than the known error says. Those of linear gold(I) were 11 to 38% too small, and those of square-planar gold(III) up to 1.9 mm/s off, most of all where the measured one is near zero.", "At Ba and Al, a coarser mesh of k-points may change the gradient by up to a quarter, or by 0.04 × 10²¹ V/m² where it is small.", "The remaining notes are on the crystal's structure and ground state.", "Another structure of this formula, one built by analogy with a form of Ba₃Pt₄Al₄, in space group Cmcm, lies 50 meV per atom below the crystal."]}, "run_times": {"this_property": ["r²SCAN single point with electric field gradients (11 atoms, 9×9×9 k-mesh): 32 s on 4 vCPUs (Intel Xeon).", "r²SCAN single point with electric field gradients on a coarser k-mesh as a check (11 atoms, 7×7×7 k-mesh): 22 s on 4 vCPUs (Intel Xeon).", "r²SCAN single point (11 atoms, 7×7×7 k-mesh): 9 s on 4 vCPUs (AMD EPYC).", "Together these used 4.2 vCPU-minutes."]}}